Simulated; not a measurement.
{"formula": "Ti4SnGeN2", "space_group": "P-6m2", "property": "Mössbauer parameters", "of": {"nucleus": "119Sn"}, "method": {"name": "r²SCAN", "program": "dft", "known_error": "In our tests its isomer shifts missed 27 measured ones by 0.12 mm/s on average, and its splittings were typically a quarter off, and too large for tin(II)."}, "notes": ["The parameters are for atoms at rest. Velocities are for the γ ray of 23.87 keV. The splitting has the sign of eQVzz, for the excited level's tabulated quadrupole moment Q of −132 mb (Stone, IAEA, INDC(NDS)-0833, 2021).", "The isomer shift is against CaSnO₃ or SnO₂, from the density at the nucleus by a straight line that is fitted to the measured shifts of 27 sites. How well it ranks similar crystals hasn't been tested.", "Spin–orbit coupling is left out, which can move the gradients at and beside Sn. In our tests it moved some heavy elements' by next to nothing, and Bi's in Bi₂Se₃ by over half."], "values": {"sites": {"Sn": {"isomer_shift_mm_per_s": 1.96, "quadrupole_splitting_mm_per_s": 2.17, "Vzz_1e21_V_per_m2": -26.1, "asymmetry": 0, "Vzz_axis": "along c"}}}, "structure": {"cell": {"a": 3.073, "c": 13.235}, "sites": [["Ti", "2g", 0, 0, 0.3455], ["Ti", "2h", "1/3", "2/3", 0.1748], ["Sn", "1a", 0, 0, 0], ["Ge", "1d", "1/3", "2/3", 0.5], ["N", "2i", "2/3", "1/3", 0.26]], "relaxed_in": "r²SCAN", "starting_structure": "a calculated one from the Open Quantum Materials Database"}, "ground_state": {"method": "r²SCAN", "program": "dft", "energy_above_hull_meV_per_atom": 56, "magnetic_order": "none"}, "notes_on_the_results": {"notes": ["By Löwdin's projections, Sn's valence shell holds 1.41 s and 2.95 p electrons, of which the p orbital along the axis of Vzz holds 1.25 electrons, and the two across it 0.85 each on average. These counts move charge from anions to cations, so they compare only between sites with like neighbours, and to about 0.03 electron. In our tests such counts followed large changes of a gradient, but not always those of about 10%. In a few test crystals an s electron was worth about +3.6 mm/s of shift, and a p electron −0.4."]}, "run_times": {"this_property": ["r²SCAN single point with electric field gradients (8 atoms, 5,103 k-points): 21 s on 16 vCPUs (AMD EPYC).", "r²SCAN single point with electric field gradients (8 atoms, 2,205 k-points): 30 s on 4 vCPUs (AMD EPYC).", "r²SCAN single point (8 atoms, 1,024 k-points): 23 s on 4 vCPUs (AMD EPYC).", "Together these used 9.1 vCPU-minutes."]}}